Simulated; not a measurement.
{"formula": "Tl5NpS5", "space_group": "P-1", "property": "refractive index and optical absorption", "method": {"name": "r²SCAN+rVV10 by independent particles, moved to HSE06's gap, without excitons, local fields, phonons or spin–orbit coupling", "program": "dft", "known_error": "We have no test on magnets, and in our tests on 54 other crystals with direct gaps over 1.2 eV, it missed the refractive index measured below the gap by 3% on average."}, "notes": ["In a magnet one shift for all transitions is crude, and those within an ion's own shell, which colour many such crystals, are missing. With Tl and Np, spin–orbit coupling could lower the edge by anything from almost nothing to about 1.2 eV, and no value from this spectrum is corrected for that. If p, d or f levels of Tl and Np form a band edge, spin–orbit coupling mixes them, which can brighten a weak or forbidden transition, though not one that parity forbids. r²SCAN+rVV10 misplaces the f levels of Np, so the transitions from or to them are unreliable.", "Spin–orbit coupling, which is left out, splits a partly filled f shell, and may change the gap and this spectrum markedly.", "The onsets share the error of HSE06's gap. We have no test on such magnets, and in our tests on four magnetic dioxides of actinides HSE06 missed the measured gap by 0.3 eV on average.", "The remaining notes are on the crystal's structure and ground state.", "A partly filled 5f shell has several states in r²SCAN, and a calculation can end in one that is up to 0.1 eV per atom above the lowest, with another gap and another ranking of the magnetic orders. An order of the 5f electrons can distort a crystal far more here than it really does: in our tests it strained a cubic one by 3.5%.", "The ground state's moments on neptunium are the spins alone, without the orbital moments that spin–orbit coupling brings. The real moments on neptunium, and their order, may be quite different, or they may vanish.", "r²SCAN puts the filled 5f levels of neptunium too high and the empty ones too low, so the real gap may be much wider than r²SCAN's.", "r²SCAN+rVV10 can choose the wrong magnetic order, or give one to a crystal that really has none."], "values": {"refractive_index_at_long_wavelengths": 3.01, "electronic_permittivity": 9.09, "refractive_index_at_589_nm": 3.64, "refractive_index_at_589_nm_by_polarisation": {"nearly perpendicular to the bc plane": 3.41, "at 8° from b": 3.5, "nearly perpendicular to the ab plane": 3.98}, "birefringence_at_long_wavelengths": 0.356, "birefringence_at_589_nm": 0.573, "abbe_number": null, "onset_of_direct_absorption_at_1_per_μm_eV": 1.67, "onset_above_band_gap_eV": 0.35, "onset_of_direct_absorption_at_10_per_μm_eV": 2.04, "direct_absorption_at_589_nm_per_μm": 13, "efficiency_of_an_ideal_solar_cell_0.5_μm_thick_by_direct_absorption_percent": 23.4}, "structure": {"cell": {"a": 5.851, "b": 7.222, "c": 8.737, "alpha": 66.59, "beta": 85.02, "gamma": 66.45}, "sites": [["Tl", "1a", 0, 0, 0], ["Tl", "2i", 0.3412, 0.2837, 0.7084], ["Tl", "2i", 0.3435, 0.397, 0.1894], ["Np", "1b", 0, 0, 0.5], ["S", "1f", 0.5, 0, 0.5], ["S", "2i", 0.0854, 0.7239, 0.7974], ["S", "2i", 0.1705, 0.6799, 0.3976]], "relaxed_in": "r²SCAN+rVV10", "starting_structure": "a calculated one from the Alexandria database"}, "ground_state": {"method": "r²SCAN+rVV10", "program": "dft", "energy_above_hull_meV_per_atom": 110, "magnetic_order": "antiferromagnetic"}, "notes_on_the_results": {"notes": ["Every transition is moved up by 0.67 eV, which makes the least direct gap 1.44 eV, as in HSE06. The band gap in HSE06 is 1.32 eV, and without phonons nothing is absorbed between the two.", "The transition across r²SCAN+rVV10's least direct gap is forbidden or nearly so: its Kane energy 2|p|²/m is under 0.01 eV. The first transition at that point whose mean Kane energy is 1 eV or more lies 2.04 eV higher.", "The polarisations' onsets lie close together: their spread, from where one reaches 1 per μm to where all do, is 0.07 eV.", "Up to 8 eV, the mean ε₂, smoothed by 0.1 eV, has a peak of 11 at 4.7 eV.", "Light of 589 nm lies above the direct gap, so the index there is the real part of a complex one, which we haven't tested and which can change fast with the wavelength. The mean index doesn't rise from 656 nm to 486, where it is 3.62 and 3.38, so it has no Abbe number.", "Sunlight (AM1.5G) offers 35.4 mA/cm² above the band gap of 1.32 eV, of which a film 500 nm thick on a mirror, with no reflection at its front, absorbs 24.9 by direct transitions. With only the radiative loss of a perfect absorber with that gap, a film's efficiency would be 23.4%.", "The remaining notes are on the crystal's structure and ground state.", "The crystal's relaxation began in space group C2/m with 11 atoms in the primitive cell, and didn't keep that symmetry."]}, "run_times": {"this_property": ["HSE06 single point with band energies, 2 runs (22 atoms, 12 k-points, bands at 7 k-points, spin-polarised): 27 to 34 min each on 32 vCPUs (Intel Xeon).", "PBEsol+U single point, 2 runs (22 atoms, 6 k-points, spin-polarised): 62 s to 11 min each on 4 vCPUs (Intel Xeon).", "PBEsol+U search for the lowest filling of the orbitals (22 atoms, 6 k-points, spin-polarised, light settings): 15 min on 4 vCPUs (Intel Xeon).", "HSE06 single point with band energies, with its SCF unconverged (22 atoms, 12 k-points, bands at 7 k-points, spin-polarised): 4.2 min on 32 vCPUs (Intel Xeon).", "r²SCAN+rVV10 single point with independent-particle optics, 2 runs (22 atoms, 72 k-points, spin-polarised): 7.5 min (1 k-point for the optics, 58 empty bands) and 61 min (134 empty bands, k·p interpolation between the k-points) on 16 vCPUs (Intel Xeon).", "Together these used 55 vCPU-hours."]}}